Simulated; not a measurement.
{"formula": "Ag2ZnGeTe4", "space_group": "I-4", "property": "surface energy and band edges", "of": {"face": "(0 0 1)", "terminations": ["half a plane of AgZn, with 2 Te at 1.49 Å beneath it as cut", "half a plane of AgZn, with 2 Te at 1.49 Å beneath it as cut"]}, "method": {"name": "r²SCAN+rVV10 on a slab, with HSE06 for the band edges that are marked so", "program": "dft", "known_error": "In our tests on ten faces, ionisation energies were on average 0.4 eV off in HSE06 and 0.8 in r²SCAN, and up to 1.1 and 1.7 too low (MgO), and seven faces' affinities 0.3 and 0.4 eV off on average, and up to 0.9 and 1.2; the surface energy is untested."}, "notes": ["The cut leaves half of one plane on each side, and a face that ends in a whole plane can have very different values.", "The cut breaks 5.0 Ag–Te (2.75 Å) and 5.0 Zn–Te (2.63 Å) bonds per nm², for the two new faces together.", "The slab's two sides end in the same planes, but their atoms may lie differently, so its energy and stress are their means, and any pair of numbers has one for each.", "The slab is bare and stoichiometric. A learned potential (PET-OMat) chose its cut and starting positions, from which r²SCAN+rVV10 relaxed it, with its middle held. A reconstruction may have been missed.", "The remaining notes are on the crystal's structure and ground state.", "The ground state's two gaps alone don't show whether spin–orbit coupling has inverted the bands.", "r²SCAN+rVV10 puts Cu's and Ag's filled d levels too high, so such a compound's gap is typically 0.6 to 1.1 eV too narrow, and can close.", "With spin–orbit coupling a gap in r²SCAN+rVV10 is usually too narrow, unless the bands are inverted, so it needn't be nearer the real one than the gap without."], "caution": "Some of these results are doubtful; see the notes after them.", "structure": {"cell": {"a": 6.319, "c": 12.005}, "sites": [["Ag", "2a", 0, 0, 0], ["Ag", "2c", 0, 0.5, 0.25], ["Zn", "2b", 0, 0, 0.5], ["Ge", "2d", 0, 0.5, 0.75], ["Te", "8g", 0.2305, 0.2534, 0.6242]], "relaxed_in": "r²SCAN+rVV10", "starting_structure": "a calculated one, made by putting other elements into a structure from the Materials Project or the Crystallography Open Database and relaxing it with the learned potential PET-OMat", "slab": {"atoms": 64, "thickness_A": 24.0, "surface_cell": {"a": 8.94, "b": 8.94, "gamma": 90.0}}}, "values": {"mean_surface_energy_J_per_m2": 0.62, "ionisation_energy_eV": [4.3, 4.98], "electron_affinity_eV": [3.87, 4.55], "ionisation_energy_hse06_eV": [4.46, 5.21], "electron_affinity_hse06_eV": [3.56, 4.31], "mean_tensile_surface_stress_averaged_over_directions_N_per_m": 0.2, "outer_atoms_move_out_from_slab_middle_A": [{"Ag": -0.43, "Zn": -1.0}, {"Ag": -1.45, "Zn": -1.76}]}, "ground_state": {"method": "r²SCAN+rVV10", "program": "dft", "energy_above_hull_meV_per_atom": 0, "magnetic_order": "none"}, "notes_on_the_results": {"notes": ["Relaxing moves Zn atoms by up to 1.8 Å, so the values are of a face that has rearranged, and may no longer end as it was cut.", "The values leave out spin–orbit coupling, which takes the crystal's gap from 0.43 to 0.25 eV, and can move both band edges. If it inverts the bands, the real face may have states that cross the gap.", "Another cut of this face, which the learned potential puts about as low or lower, wasn't calculated to the end or failed a check."]}, "run_times": {"this_property": ["The learned potential PET-OMat, first guess at the structure, which DFT may not use (8 atoms): 9 s on 4 vCPUs (Intel Xeon).", "The learned potential PET-OMat, screening and relaxations of candidate slabs, 4 runs (at most 128 atoms): from 56 s (1 face) to 5.7 min (14 faces) on 16 vCPUs (AMD EPYC), summing to 10 min.", "r²SCAN+rVV10 single point, 33 runs: from 12 s (16 atoms, 96 k-points) to 4.7 min (64 atoms, 40 k-points, cell with vacuum) on 16 vCPUs (AMD EPYC), summing to 57 min.", "r²SCAN+rVV10 single point, 6 runs: from 18 s (8 atoms, 140 k-points) to 3.0 min (8 atoms, 1,064 k-points) on 4 vCPUs, summing to 9.7 min.", "r²SCAN+rVV10 single point (16 atoms, 539 k-points): 9 s on one H100 GPU.", "r²SCAN+rVV10 relaxation in a fixed cell, 9 runs (cell with vacuum): from 53 s (24 atoms, 9 k-points, 9 steps) to 4.0 min (80 atoms, 6 k-points, 8 steps) on 16 vCPUs (AMD EPYC), summing to 17 min.", "r²SCAN+rVV10 single point with band energies, 3 runs (cell with vacuum): from 2.3 min (40 atoms, 16 k-points, bands at 20 k-points) to 5.2 min (80 atoms, 12 k-points, bands at 14 k-points) on 16 vCPUs (AMD EPYC), summing to 10 min.", "r²SCAN+rVV10 single point with band energies (8 atoms, 75 k-points, bands at 1 k-point): 12 s on 4 vCPUs (AMD EPYC).", "HSE06 single point with band energies (8 atoms, 75 k-points, bands at 1 k-point): 32 s on 16 vCPUs (AMD EPYC).", "HSE06 single point, 3 runs: from 39 s (8 atoms, 75 k-points) to 17 min (24 atoms, 6 k-points, cell with vacuum) on 16 vCPUs (AMD EPYC), summing to 33 min.", "HSE06 single point (48 atoms, 4 k-points, cell with vacuum): 35 min on 32 vCPUs (AMD EPYC).", "Together these used 54 vCPU-hours and 9 s of an H100.", "These runs were for 9 cuts of its faces together."]}}